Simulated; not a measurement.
{"formula": "Ba3P6O6N8", "space_group": "P-3", "property": "point defect", "of": {"defect": "C on N's site", "site": ["N", "2d", "1/3", "2/3", 0.5724]}, "method": {"name": "HSE06 supercell at one k-point, with the atoms held where r²SCAN left them after a search in PBEsol, and corrected for its size", "program": "VASP 6.6.1, with our DFT code for the band gap and the permittivities, and pydefect 0.10.1 for the correction"}, "notes": ["Charges from +1 to −1 were calculated, in a supercell of 69 atoms whose images lie 9.8 Å apart. There, at one mean-value k-point, away from Γ, VASP relaxed nine defect structures with PBEsol, and then, with r²SCAN, the best at each charge that the defect held. A relaxation stops, often at its first step in the second functional, once it is predicted to gain under 4 meV more in the first or 8 meV in the second, and that gain is counted. One that runs out of steps may have up to 50 meV left. The size correction (after Kumagai and Oba) uses a static permittivity of 9.9 to 11.0 by axis. Of two sites it is on the one that is lowest at a charge of −1, by 1.17 eV in PBEsol. Its other charges were started only there, and on another site its levels may differ.", "Only the nearest neighbours are listed, so longer bonds may be left out.", "The remaining notes are on the crystal's structure and ground state.", "The gap in r²SCAN is typically 20 to 30% too narrow, by our tests."], "caution": "Some of these results are doubtful; see the notes after them.", "values": {"host_band_gap_eV": 6.03, "stable_charges": [0, -1], "further_charges_may_be_stable": true, "transition_levels": [{"charges": "0/-1", "above_valence_band_eV": 1.26, "below_conduction_band_eV": 4.77}]}, "structure": {"cell": {"a": 7.419, "c": 6.333}, "sites": [["Ba", "1a", 0, 0, 0], ["Ba", "2d", "1/3", "2/3", 0.1146], ["P", "6g", 0.1763, 0.4002, 0.6027], ["O", "6g", 0.0772, 0.3679, 0.8211], ["N", "2d", "1/3", "2/3", 0.5724], ["N", "6g", 0.0229, 0.3283, 0.4019]], "relaxed_in": "r²SCAN", "starting_structure": "a measured one from the Crystallography Open Database"}, "ground_state": {"method": "r²SCAN", "program": "our DFT code", "energy_above_hull_meV_per_atom": 0, "magnetic_order": "none"}, "notes_on_the_results": {"notes": ["VASP then ran HSE06 on three of the defect's structures and on the perfect cell, with the atoms held. Those are the states that were stable in r²SCAN or might become so, and the hybrid hasn't tested any other charge. The valence-band top is the perfect cell's highest level, moved by r²SCAN's step from its k-point to the true top, and the gap of 6.0 eV is HSE06's by our DFT code.", "The study in r²SCAN has these doubts. At a charge of +1, but for the move of the valence-band top to HSE06's, holes are bound hardly more deeply than in the perfect crystal, if at all, and may lie on the host. So that charge isn't counted. Whether a charge more positive than 0 is stable isn't known, since that turns on an energy that this method can't give. The hybrid ran only on its structures, so a level beside a charge of +1 isn't settled here either.", "As the Fermi level rises through the gap, the defect's charge goes from 0 to −1. (0/−1) lies 1.26 eV above the valence-band top and 4.77 eV below the conduction-band bottom. No positive state was found to be stable in the gap (though the crossing (+1/0) lies only 0.34 eV inside the valence band).", "Counting from the valence-band top, the study from r²SCAN's energies, in the same gap, has (+1/0) at 0.08 eV; (0/−1) at 1.42 eV. Not all of that study's levels are settled.", "At a charge of −1, it has 3 P at 1.73 Å, where N had 3 P at 1.73 Å. At a charge of 0, with one unpaired electron and 57% of the atoms' spin on one C, it has 3 P at 1.78 Å, where N had 3 P at 1.73 Å.", "At a charge of +1, HSE06 leaves a force of 0.9 eV/Å, net of any in the perfect cell, on an atom of a localised state that misses being stable by 0.34 eV, so that state might gain up to some tenths of an eV by relaxing.", "HSE06 often makes so wide a gap too narrow, by a few tenths of an eV or, in the widest, by over 2 eV, so levels may lie further from one edge or both than is given, and one just inside the true gap may be missed."], "on_the_method": {"known_error": "Only two deep acceptors' levels were checked, which were 0.06 and 0.13 eV deeper than measured."}}, "run_times": {"this_property": ["Our DFT code, r²SCAN single point (23 atoms, 36 k-points): 11 s on 4 vCPUs (AMD EPYC).", "Our DFT code, HSE06 single point with band energies (23 atoms, 18 k-points, bands at 2 k-points): 61 s on 16 vCPUs (AMD EPYC).", "Our DFT code, r²SCAN single point with band energies (23 atoms, 80 k-points, bands at 4 k-points): 15 s on 4 vCPUs (AMD EPYC).", "Our DFT code, r²SCAN DFPT Γ-point phonons, permittivity and Born charges with their ground state (23 atoms, 36 k-points, further k-points of its own for the field's response): 33 s on 16 vCPUs (AMD EPYC).", "pydefect, finite-size charge corrections, 11 runs: 2 to 3 s each on 4 vCPUs (AMD EPYC), summing to 28 s.", "Its runs, timed or not, include those on the perfect crystal, and the semilocal search for the defect's structures."]}}